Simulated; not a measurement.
{"property": "migration barrier of a dopant or an impurity", "host": "Si3N4", "host_structure": "β-phase", "guest": "Li", "defect": "interstitial Li", "charge": 1, "unpaired_electrons": 0, "choice_of_charge": "Only this charge was tried. It needn't be the stable one at a given Fermi level.", "definition": "The highest point of the lowest path that was found on which the guest can travel without end in at least one direction, counted from the defect's lowest form (a form is a relaxed local minimum), at a fixed charge and spin. As for diffusion in equilibrium, the path needn't pass through that form, though a guest that starts there has to get out of it first. The guest may take a host atom's site while that atom stays beside it (within 3.3 Å for the lowest form, unless the path has a lower one, and about 4.3 Å on the way, or 0.3 Å more in the larger cell). It leaves out the energy to form the defect, and any trapping at others.", "method": "Plane-wave PAW DFT in our DFT code, on the host's r²SCAN lattice, with the supercell fixed and all atoms free. Forms were relaxed from many starts and joined by climbing-image elastic bands, in r²SCAN at 420 eV, in 126 sites with one mean-value k-point. The search then went on from its low forms and hops in 280 sites with the Γ point. In all it took 54 relaxations and 27 bands in r²SCAN. r²SCAN's barrier is from single points on the deciding structures, at 520 eV with one mean-value k-point. HSE06's adds to each of those the change from r²SCAN to HSE06 in the 126-site cell, where both relaxed the forms and the bands. HSE06 had no search of its own. The barrier has no spin polarisation. Single points at 420 eV, with the searches' k-points, then tested the lowest form and the highest saddle against r²SCAN's triplet and, if that lay under 2.5 eV above, against a start with opposite spins. Warnings about magnetism can come from those. A charged cell has a uniform background, and no correction, which would nearly cancel in a barrier. There is no zero-point, thermal, spin–orbit or added dispersion term.", "known_errors": "Against measured barriers of interstitials, r²SCAN missed 13 in covalent semiconductors, mostly silicon, by 0.11 eV on average (at worst 0.75 too low); 5 of H, Li and He in TiO₂, SnO₂ and In₂O₃ by 0.42 eV on average (at worst 1.15 too low); and 10 loosely measured ones, most in nitrides, by 0.43 eV on average (at worst 1.15 too low). HSE06 did about as well. None was of a halogen or in HfO₂, ZrO₂ or Al₂O₃, and a measured barrier can include trapping or be along a harder direction. The search can miss a lower form or path. A second one, with other random starts and twice the effort, moved 3 of 97 barriers by over 0.1 eV. VASP, on the same structures, came within 0.02 eV of 18 r²SCAN barriers of closed-shell defects in hosts with a gap, on average, and 0.11 at worst.", "migration_barrier_eV": {"r2SCAN": 0.03, "HSE06": 0.03}, "r2SCAN_barrier_is_for_travel": "along [0 0 1]", "directions": {"about": "These are r²SCAN's as relaxed, and those by extent count from form A. Directions and planes are in the conventional cell, and stand for their equivalents, which together may span more dimensions than one path does. All but the lowest had a lighter search, and so are upper bounds.", "r2SCAN_barriers_by_extent_of_travel_eV": {"along [0 0 1]": 0.03}}, "path": {"about": "Structures and energies here are r²SCAN's as relaxed, before the final single points, and energies count from form A. A letter stands for all of a form's copies by symmetry, and a hop may be taken either way. Up to five of the lowest forms are listed, with those on the path. Other atoms than those named may lie well off their sites.", "forms": {"A": {"r2SCAN_energy_eV": 0.0, "is": "Li between the sites. Nearest to the guest are 6 N at 2.44 Å and at least 6 Si at 2.81 to 2.82 Å."}, "B": {"r2SCAN_energy_eV": 1.95, "is": "Li between the sites. Nearest to the guest are 5 N at 1.81 to 2.10 Å and 2 Si at 2.21 Å."}}, "hops": [{"hop": 1, "between": ["A", "A"], "largest_moves": "Li by 1.4 Å", "r2SCAN_energies_along_it_eV": [0.0, 0.02, 0.03, 0.03, 0.0], "is_the_highest": true}], "a_sequence_of_hops_that_repeats": [1], "at_the_highest_saddle": "Nearest to the guest are 3 N at 2.32 Å, 3 Si at 2.73 Å and at least 6 N at 2.78 Å."}, "r2SCAN_as_relaxed_by_sites_in_the_supercell_eV": {"126": 0.03, "280": 0.03, "126, for the larger cell's form and saddle": 0.03}, "structures": {"about": "The cells are the host's r²SCAN ones. The atoms are those within 4.5 Å of the guest, in Å from it, as r²SCAN relaxed them. The saddle needn't lie beside the lowest form.", "space_group": "P6_3/m (176)", "conventional_cell_ang": [[7.605, 0.0, 0.0], [-3.803, 6.587, 0.0], [0.0, 0.0, 2.906]], "supercell_ang": [[0.0, 0.0, 14.528], [15.211, 0.0, 0.0], [-7.606, 13.173, 0.0]], "lowest_form": ["Li 0.00 0.00 0.00", "N -2.32 0.20 -0.72", "N -1.33 -1.91 0.72", "N -0.98 2.11 0.72", "N 0.99 -2.11 -0.72", "N 1.34 1.91 -0.72", "N 2.33 -0.20 0.72", "Si -2.45 1.16 0.74", "Si -2.23 -1.54 -0.74", "Si -0.22 2.71 -0.74", "Si 0.22 -2.71 0.74", "Si 2.46 -1.16 -0.74", "Si 2.24 1.54 0.74", "N -1.01 2.18 -2.18", "N -2.39 0.21 2.18", "N -1.38 -1.97 -2.18", "N 1.02 -2.18 2.18", "N 2.40 -0.21 -2.18", "N 1.38 1.97 2.18", "Si -2.42 1.16 -2.19", "Si -2.21 -1.52 2.19", "Si 0.21 -2.67 -2.19", "Si -0.20 2.67 2.19", "Si 2.22 1.52 -2.19", "Si 2.42 -1.16 2.19", "N -2.38 0.21 -3.63", "N 1.02 -2.17 -3.63", "N -1.37 -1.97 3.63", "N -1.01 2.17 3.63", "N 1.38 1.96 -3.63", "N 2.39 -0.21 3.63", "N -3.81 2.20 0.72", "N -3.81 -2.20 -0.72", "N 0.00 4.40 -0.72", "N 0.00 -4.40 0.72", "N 3.82 -2.20 -0.72", "N 3.82 2.20 0.72"], "highest_saddle": ["Li 0.00 0.00 0.00", "N -2.31 0.20 0.00", "N 0.98 -2.10 0.00", "N 1.33 1.90 0.00", "Si -2.25 -1.55 0.00", "Si 2.47 -1.17 0.00", "Si -0.22 2.72 0.00", "N -1.36 -1.95 1.45", "N 2.37 -0.21 1.45", "N -1.00 2.15 1.45", "N -1.36 -1.95 -1.45", "N 2.37 -0.21 -1.45", "N -1.00 2.15 -1.45", "Si -2.43 1.16 1.46", "Si 2.22 1.53 1.46", "Si 0.21 -2.69 1.46", "Si -2.43 1.16 -1.46", "Si 2.22 1.53 -1.46", "Si 0.21 -2.69 -1.46", "N -2.39 0.21 2.91", "N 1.02 -2.17 2.91", "N 1.38 1.97 2.91", "N -2.39 0.21 -2.91", "N 1.02 -2.17 -2.91", "N 1.38 1.97 -2.91", "Si -2.21 -1.52 2.91", "Si 2.42 -1.16 2.91", "Si -0.21 2.68 2.91", "Si -2.21 -1.52 -2.91", "Si 2.42 -1.16 -2.91", "Si -0.21 2.68 -2.91", "N -3.82 -2.20 0.00", "N 3.82 -2.21 0.00", "N 0.00 4.41 0.00"]}, "warnings_in_any_run_including_those_set_aside": {"cutoff_below_recommended": "The cutoff of 420 eV is below the recommended 500 eV.", "neb_end_point": "The last end point is at least 2.430 eV higher than another geometry on the same side of the energy maximum, so the barrier from this end point is underestimated.", "lost_moment": "An atom or the cell lost its initial magnetic moment."}, "run_times": ["a first look at one charge, with several r²SCAN relaxations side by side, in our DFT code (127 atoms): 165 s on 16 vCPUs (AMD EPYC).", "a stretch of the search, which is many r²SCAN relaxations and elastic bands, in our DFT code, 4 runs (127 to 281 atoms): 383 to 2,530 s each on 16 vCPUs (AMD EPYC).", "r²SCAN single point, in our DFT code, 2 runs (127 atoms): 21 to 31 s each on 16 vCPUs (AMD EPYC).", "r²SCAN single point, at the higher cutoff and on the finer mesh, in our DFT code, 2 runs (281 atoms): 58 to 76 s each on 16 vCPUs (AMD EPYC, Intel Xeon).", "relaxations in r²SCAN and then in HSE06, in our DFT code (127 atoms): 93 s on 16 vCPUs (AMD EPYC).", "elastic bands in r²SCAN and then in HSE06, with their ends' relaxations, in our DFT code (127 atoms): 250 s on 16 vCPUs (AMD EPYC).", "HSE06 single point, in our DFT code (127 atoms): 47 s on 16 vCPUs (AMD EPYC).", "r²SCAN single points that test a closed shell against spin-polarised states, in our DFT code, 3 runs (127 to 281 atoms): 57 to 114 s each on 16 vCPUs (AMD EPYC)."]}